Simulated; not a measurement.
{"formula": "FePtO4", "space_group": "Cmmm", "property": "optical response and colour of a metal", "method": {"name": "r²SCAN+U (U = 2.5 eV on Fe)", "program": "dft", "known_error": "In our tests on 21 metals, its reflectance near 633 nm missed the measured one by 4 percentage points in the median, but by 19 to 28 in copper, TiN and AuAl₂, and in an earlier test by 38 in VN."}, "notes": ["The spectrum is that of independent particles, without local fields or spin–orbit coupling. The free electrons' damping isn't calculated, but taken as 0.1 eV. The transitions between bands are smeared by 0.1 eV, and their lifetimes, which would smooth peaks and dips, are left out.", "A reflectance is a flat surface's at normal incidence, and the colour is that of its mirror reflection in daylight. They and ε are means over polarisations. The film is free-standing and has that mean ε, and the sunlight is AM1.5G. The sphere is far smaller than the wavelength, and a value for a range is a mean over photon energy.", "These are the figures of the magnetic order that is given, and can change much with that order. The plasma energy and colour can be far off if the moments are false.", "The lowest plasmon is taken as the first energy at which ε₁ rises through zero with an ε₂ under 2, or under 5 if that zero is sharp. The strongest peak of energy loss can lie far higher.", "The remaining notes are on the crystal's structure and ground state.", "r²SCAN+U can choose the wrong magnetic order, or give one to a crystal that really has none."], "caution": "The crystal's structure or ground state is in some doubt; see the notes after the results.", "structure": {"cell": {"a": 6.368, "b": 6.589, "c": 3.065}, "sites": [["Fe", "2a", 0, 0, 0], ["Pt", "2c", 0.5, 0, 0.5], ["O", "4h", 0.1928, 0, 0.5], ["O", "4i", 0, 0.3096, 0]], "relaxed_in": "r²SCAN+U (U = 2.5 eV on Fe)", "starting_structure": "a calculated one, made by putting other elements into a structure from the Materials Project or the Crystallography Open Database and relaxing it with the learned potential PET-OMat"}, "values": {"unscreened_plasma_energy_of_free_electrons_eV": 2.4, "least_unscreened_plasma_energy_over_polarisations_eV": 1.51, "polarisation_of_plasmon_and_onset": "along a", "lowest_plasmon_eV": 1.09, "interband_onset_eV": null, "width_of_clear_window_above_plasmon_eV": 0.0, "reflectance_percent": {"450 nm": 28, "550 nm": 23, "633 nm": 21, "650 nm": 20}, "permittivity_at_633_nm": {"ε1": 6.1, "ε2": 2.8}, "interband_ε2": {"0.5 eV": 22, "0.75 eV": 9.9, "1 eV": 4.0, "1.25 eV": 2.8, "1.5 eV": 2.7, "2 eV": 2.9, "3 eV": 5.8, "5 eV": 5.9}, "colour_CIELAB": {"L*": 55, "a*": 1, "b*": -8, "C*": 8}, "sunlight_absorbed_by_an_opaque_piece_percent": 71, "daylight_through_a_10_nm_film_percent": 67, "width_of_hyperbolic_range_eV": 0.0, "absorption_of_a_small_sphere_in_water_um2_per_um3": {"400 to 700 nm": 8.3, "700 to 1350 nm": 12}, "mean_interband_ε2_from_800_to_2500_nm": 6.8}, "ground_state": {"method": "r²SCAN+U", "program": "dft", "energy_above_hull_meV_per_atom": 21, "magnetic_order": "antiferromagnetic"}, "notes_on_the_results": {"notes": ["The free electrons' plasma energy is 2.40 eV (2.8 along a, 1.5 along b and 2.7 along c). The plasmon is given for light polarised along a, where the crystal conducts best. With the transitions between bands, the lowest plasmon lies at 1.09 eV, where that polarisation's ε₁ rises through zero and ε₂, with the free electrons' part, is 3.2. With such a loss a zero counts only if its width is under a fifth of its energy, and this one's width is 0.17 eV, which depends on the assumed damping. By axis, the lowest plasmons are: 1.09 eV along a, 1.10 eV along b and none under 8 eV (a zero at 1.28 eV is too damped) along c.", "Up to 8 eV, the mean ε₂ of the transitions between bands has local peaks of 7.4 at 4.4 eV and 8.1 at 6.2 eV. For light polarised along a, the ε₂ of the transitions between bands is already over 1 at 0.3 eV, the lowest energy that is looked at, so no onset is given. It is over 1 at the plasmon, so no clear window, in which it would stay under 1, opens there.", "Between 0.5 and 5 eV, a small sphere of it in water absorbs with its most prominent peak at 1.03 eV, where its cross-section for each volume is 25 μm² per μm³ and ε is −2.6 + 3.6i for the polarisation that absorbs most. By 5 eV that cross-section has risen further, to 35. The sphere's plasmon needs ε₁ near −3.5 and a small ε₂.", "From 6.27 eV to 8 eV, the highest that is looked at, ε₁ is negative for one polarisation and positive for another, and that is the widest of several such stretches. But to count as hyperbolic it has to be larger in size than ε₂ in both, and no such range is 0.05 eV wide. Within that stretch it comes nearest at 6.76 eV, where ε is −2.7 + 4.5i along a, 2.8 + 3.8i along b and −3.4 + 7.2i along c.", "The remaining notes are on the crystal's structure and ground state.", "The crystal comes out as a metal with its U, which suits insulators: a U favours moments, and an order of charges or orbitals that would open a gap can be missed."]}, "run_times": {"this_property": ["r²SCAN+U single point with independent-particle optics (12 atoms, 720 k-points, 63 empty bands, k·p interpolation between the k-points, spin-polarised): 57 min on 16 vCPUs (AMD EPYC)."]}}